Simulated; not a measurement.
{"reaction": "Co(hfac)2 → Co(hfac) + hfac", "what": "Loss of hfac from bis(hexafluoroacetylacetonato)cobalt as a radical, in the gas", "ligands": {"hfac": "hexafluoroacetylacetonato"}, "about": "Each species is calculated as one uncharged molecule in vacuum, in its lowest form found, whatever its form in a real solid, liquid or vapour. Molecules are chosen to fill series, and some have never been made.", "series": ["Loss of hfac from M(hfac)2 as a radical, in the gas", "Loss of X from CoX2 as a radical, in the gas"], "method": {"program": "The DFT code, in Gaussian basis sets, with all electrons and scalar relativity (X2C).", "structures": "Shapes, conformers and spins were searched with the learned potential OrbMol-v2. The lowest few of each spin were then relaxed in PBE0-D3(BJ), which also gave the harmonic vibrations. That used x2c-TZVPPall on C and H, and the energies' basis on other atoms.", "energies": "Single points on those structures, each with a search for lower electronic states, in x2c-TZVPPall (quadruple zeta from K on) with added diffuse functions, and with no counterpoise correction. Open shells are unrestricted, and so is a singlet where that lowers it. Each species has the spin that is lowest in ωB97M-V, which is the main method. ωB97M(2) is a double hybrid. Its second-order term can fail badly for a partly filled d shell, above all in the first row.", "thermal_terms": "An ideal gas at 1 bar, of rigid rotors with PBE0-D3(BJ)'s unscaled harmonic vibrations. The entropy of modes under about 100 cm⁻¹ is damped by Grimme's formula. Only one conformer counts, so entropies and free energies of floppy molecules are rough. All the methods share these terms, and the spin–orbit shift.", "charges_and_bond_orders": "Intrinsic charges and spin populations come from the DFT code's own form of intrinsic atomic orbitals, and bond orders are Wiberg–Mayer indices in similar orbitals.", "spin_orbit_coupling": "Only degenerate radicals' first-order lowering is counted, from their PBE0 orbitals, or for a free atom from the DFT code's built-in PBE atom."}, "check_against_measurements": "This reaction counts as unchecked, as the check had too few cases like it. On 30 measured transition metals' bond enthalpies (nearly all to F, Cl or methyl, and none of them to Zr or Hf), ωB97M-V is off by a mean of 18 kJ/mol (4.8%), and passes the marks that were set beforehand.", "check_of_the_search": "Of 139 random reactions that were searched again, with 2.5 times the effort and other random starts, 0 of 263 species and 2 of 32 saddles came out over 4 kJ/mol lower. The largest fall in a barrier was 41 kJ/mol (13%). The reaction enthalpies moved by a mean of 0.1 kJ/mol (0.04%). That leaves out 1 whose repeat hadn't ended.", "products_less_reactants": {"enthalpy_at_298_K_kJ_per_mol": {"ωB97M-V": 450.2, "PBE0-D3(BJ)": 451.9, "r²SCAN-D4": 441.9, "ωB97M(2)": 433.7}, "agreement": "The 4 values agree on its sign. They span 18 kJ/mol, or 4% of ωB97M-V's.", "its_parts_kJ_per_mol": {"ωB97M-V electronic energy": 462.4, "spin–orbit shift": 0.0, "PBE0-D3(BJ) zero-point energy": -12.2, "heating to 298 K": 0.1}, "PBE0-D3(BJ)_entropy_at_298_K_J_per_mol_K": 218, "ωB97M-V_Gibbs_energy_at_1_bar_kJ_per_mol": {"298 K": 385, "500 K": 338, "700 K": 292}, "D3(BJ)_dispersion's_part_of_PBE0's_value_kJ_per_mol": 9.8}, "the_broken_bond_in_PBE0-D3(BJ)": {"ligand": "hfac", "binds": "by 2 of its 2 possible donor atoms", "distances_Å": {"Co–O": [1.933, 1.933]}, "sum_of_those_bonds'_orders": 0.6, "ligand's_intrinsic_charge_e": -0.69, "ligand's_Bader_charge_e": -0.72, "electronic_energy_to_part_the_unrelaxed_fragments_kJ_per_mol": 508, "their_relaxation_afterwards_kJ_per_mol": {"the rest": -12, "the ligand": -33}}, "ceilings_on_the_rate": {"method": "A rough ceiling, as no path was searched: the equilibrium constant, times the rate at which the two products would rejoin if every collision of hard spheres 5 Å across did so, and at most kT/h. A barrier to rejoining, a change of spin or the need to line up makes the real rate lower, perhaps by powers of ten. It's the forward rate alone, in the high-pressure limit, so a small molecule at a reactor's pressure can be far slower, and a surface far faster. The rates aren't checked against measurements, and an error of 10 kJ/mol changes one 8-fold at 300 °C. The methods share their entropies, whose error can be tenfold too, and isn't in the spread.", "200 °C": {"log10_of_the_rate_per_s": {"ωB97M-V": -28.5, "PBE0-D3(BJ)": -28.7, "r²SCAN-D4": -27.6, "ωB97M(2)": -26.7}, "spread_across_methods_in_powers_of_ten": 2.0, "in_ωB97M-V": {"set_by": "the products' parting", "ΔH_kJ_per_mol": 449, "log10_of_the_prefactor_of_exp(−ΔH/RT)_per_s": 21.1}}, "300 °C": {"log10_of_the_rate_per_s": {"ωB97M-V": -19.8, "PBE0-D3(BJ)": -19.9, "r²SCAN-D4": -19.0, "ωB97M(2)": -18.3}, "spread_across_methods_in_powers_of_ten": 1.7, "in_ωB97M-V": {"set_by": "the products' parting", "ΔH_kJ_per_mol": 448, "log10_of_the_prefactor_of_exp(−ΔH/RT)_per_s": 21.0}}, "400 °C": {"log10_of_the_rate_per_s": {"ωB97M-V": -13.6, "PBE0-D3(BJ)": -13.8, "r²SCAN-D4": -13.0, "ωB97M(2)": -12.4}, "spread_across_methods_in_powers_of_ten": 1.4, "in_ωB97M-V": {"set_by": "the products' parting", "ΔH_kJ_per_mol": 447, "log10_of_the_prefactor_of_exp(−ΔH/RT)_per_s": 21.0}}}, "species": [{"species": "Co(hfac)2", "name": "bis(hexafluoroacetylacetonato)cobalt", "formula": "C10H2CoF12O4", "spin": "quartet", "⟨S²⟩_in_ωB97M-V": 3.759, "spins_tried": ["doublet", "quartet"], "electronic_energies_of_other_low_spins_over_this_one_kJ_per_mol": {"doublet": {"ωB97M-V": 41.3, "PBE0-D3(BJ)": 51.2, "r²SCAN-D4": 17.7, "ωB97M(2)": 10.3}}, "starts_relaxed": {"by the learned potential": 66, "by DFT, until clearly higher": 6}, "in_PBE0-D3(BJ)": {"bonds_to_the_centre": [{"ligand": "hfac", "count": 2, "binds": "by 2 of its 2 possible donor atoms", "distances_Å": {"Co–O": [1.933, 1.933]}, "sum_of_those_bonds'_orders": 0.6, "ligand's_intrinsic_charge_e": -0.69}], "angles_degrees": {"O–Co–O": [95, 117]}, "centre's_charge_e": {"intrinsic": 1.38, "Bader": 1.43}, "centre's_intrinsic_spin_population": 2.73, "dipole_moment_D": 0.0, "highest_filled_level_eV": -8.22, "orbital_gap_eV": 5.05, "zero_point_energy_kJ_per_mol": 355.4, "entropy_at_298_K_J_per_mol_K": 722, "strongest_harmonic_infrared_bands_[cm⁻¹,km/mol]": [[1205, 840], [1243, 1015], [1282, 927], [1523, 620], [1682, 802]], "atoms_Å": "Co 0.000 0.000 0.000; F 2.528 -2.671 -3.693; C 2.523 -2.365 -2.396; F 2.446 -3.499 -1.704; F 3.682 -1.776 -2.107; C 1.357 -1.439 -2.014; O 1.340 -1.144 -0.793; C 0.471 -1.032 -3.008; C -0.611 -0.196 -2.749; C -1.537 0.199 -3.911; F -2.781 -0.199 -3.654; F -1.160 -0.342 -5.069; F -1.542 1.522 -4.055; O -0.958 0.306 -1.651; H 0.629 -1.378 -4.016; F -1.436 -2.151 3.801; C -1.935 -0.930 3.618; F -3.177 -1.052 3.152; F -1.995 -0.326 4.803; C -1.072 -0.159 2.607; O -1.008 -0.719 1.484; C -0.470 1.030 3.009; C 0.327 1.790 2.158; C 0.949 3.091 2.691; F 2.276 3.024 2.610; F 0.624 3.328 3.961; F 0.536 4.123 1.959; O 0.625 1.557 0.960; H -0.628 1.375 4.017"}}, {"species": "Co(hfac)", "name": "(hexafluoroacetylacetonato)cobalt", "formula": "C5HCoF6O2", "spin": "triplet", "⟨S²⟩_in_ωB97M-V": 2.048, "spins_tried": ["singlet", "triplet", "quintet"], "electronic_energies_of_other_low_spins_over_this_one_kJ_per_mol": {"broken-symmetry singlet (a mixture of spins, with ⟨S²⟩ = 0.87 in ωB97M-V)": {"ωB97M-V": 54.2, "PBE0-D3(BJ)": 56.9, "r²SCAN-D4": 57.6, "ωB97M(2)": 42.7}}, "starts_relaxed": {"by the learned potential": 38, "by DFT, until clearly higher": 6}, "in_PBE0-D3(BJ)": {"bonds_to_the_centre": [{"ligand": "hfac", "count": 1, "binds": "by 2 of its 2 possible donor atoms", "distances_Å": {"Co–O": [1.872, 1.872]}, "sum_of_those_bonds'_orders": 0.75, "ligand's_intrinsic_charge_e": -0.81}], "angles_degrees": {"O–Co–O": [107]}, "centre's_charge_e": {"intrinsic": 0.81, "Bader": 0.86}, "centre's_intrinsic_spin_population": 2.02, "dipole_moment_D": 3.11, "highest_filled_level_eV": -6.16, "orbital_gap_eV": 3.61, "zero_point_energy_kJ_per_mol": 176.1, "entropy_at_298_K_J_per_mol_K": 479, "strongest_harmonic_infrared_bands_[cm⁻¹,km/mol]": [[1188, 432], [1221, 245], [1233, 360], [1287, 413], [1511, 293]], "atoms_Å": "Co 0.000 0.000 0.000; F 4.132 -0.963 -1.570; C 3.442 -1.950 -0.994; F 4.288 -2.650 -0.237; F 3.000 -2.756 -1.962; C 2.262 -1.379 -0.201; O 1.460 -0.720 -0.925; C 2.196 -1.633 1.171; C 1.200 -1.195 2.047; C 1.306 -1.581 3.526; F 1.352 -0.485 4.287; F 0.236 -2.289 3.895; F 2.389 -2.310 3.797; O 0.175 -0.496 1.797; H 2.990 -2.225 1.595"}}, {"species": "hfac", "name": "the neutral radical of the hexafluoroacetylacetonato ligand", "formula": "C5HF6O2", "smiles": "[O]C(=CC(=O)C(F)(F)F)C(F)(F)F", "spin": "doublet", "⟨S²⟩_in_ωB97M-V": 0.775}], "run_times": ["search over shapes, conformers and spins, with the learned potential OrbMol-v2, 3 runs (14 to 29 atoms): 67 to 307 s each on 4 vCPUs (AMD EPYC).", "PBE0-D3(BJ) relaxations and vibrations, in the DFT code (29 atoms): 16,664 s on 16 vCPUs (AMD EPYC).", "single points in four functionals, with PBE0's charges and bond orders, in the DFT code, 2 runs (29 atoms): 1,227 to 1,543 s each on 16 vCPUs (AMD EPYC).", "PBE0-D3(BJ) relaxations and vibrations, in the DFT code, 2 runs (14 to 15 atoms): 222 to 5,475 s each on 8 vCPUs (AMD EPYC).", "single points in four functionals, with PBE0's charges and bond orders, in the DFT code, 3 runs (14 to 15 atoms): 73 to 1,407 s each on 8 vCPUs (AMD EPYC).", "PBE0-D3(BJ) single points of the two unrelaxed fragments, in the DFT code (15 atoms): 68 s on 16 vCPUs (AMD EPYC)."]}